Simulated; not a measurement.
{"formula": "Mg2Si2AsP3", "space_group": "C2", "property": "quasiparticle band gap", "method": {"name": "G₀W₀ from r²SCAN, without phonons or spin–orbit coupling, but for the values that name the coupling", "program": "dft", "known_error": "In our tests on 44 semiconductors without heavy atoms, none an oxide, G₀W₀ from r²SCAN missed the measured band gap by 0.15 eV on average, and was more often too wide."}, "notes": ["Those differ slightly, which adds to the error of any difference between the runs, and can by itself fail a check.", "For the gap with spin–orbit coupling, each band edge is moved as the coupling moves it in r²SCAN.", "The DFT code gives the quasiparticle levels, and our own scripts extrapolate them in plane waves and k-points and interpolate them onto a denser mesh of k-points."], "values": {"band_gap_eV": 2.28, "gap_type": "direct", "valence_top_at": "Γ", "conduction_bottom_at": "Γ", "least_direct_gap_eV": 2.28, "numerical_error_eV": 0.08, "quasiparticle_weight_at_valence_top": 0.77, "quasiparticle_weight_at_conduction_bottom": 0.79, "gap_between_the_same_states_in_r²SCAN_eV": 1.57, "gap_between_the_same_states_with_bare_exchange_eV": 6.9, "band_gap_with_spin_orbit_eV": 2.27, "least_direct_gap_with_spin_orbit_eV": 2.27}, "structure": {"cell": {"a": 11.771, "b": 5.752, "c": 5.788, "beta": 118.86}, "sites": [["Mg", "4c", 0.129, 0, 0.8723], ["Si", "4c", 0.127, 0.512, 0.3821], ["As", "2a", 0, 0.2937, 0], ["P", "2b", 0, 0.7171, 0.5], ["P", "4c", 0.2502, 0.2594, 0.7063]], "relaxed_in": "r²SCAN", "starting_structure": "a calculated one from the Open Quantum Materials Database"}, "ground_state": {"method": "r²SCAN", "program": "dft", "energy_above_hull_meV_per_atom": 3, "band_gap_eV": 1.57, "magnetic_order": "none"}, "notes_on_the_results": {"notes": ["On 32 k-points, with the screening and the empty bands cut off at 100 eV, G₀W₀'s gap is an unconverged 2.01 eV. Extrapolating the mesh, from 16 and 32 points, changes that by +0.07 eV. Extrapolating the basis, by runs with harder PAW files and cutoffs of up to 260 eV on a coarser mesh, and by a remainder that is fitted to higher cutoffs in small cells, changes it by +0.20 eV. The numerical error is about ±0.08 eV, mostly from the k-mesh.", "Spin–orbit coupling changes r²SCAN's gap by under 0.02 eV."]}, "run_times": {"this_property": ["G₀W₀@r²SCAN quasiparticle energies with their ground state, 3 runs (8 atoms, 419 bands, 100 eV screening cutoff): from 9 s (4 k-points) to 47 s (32 k-points) on 4 vCPUs, summing to 79 s.", "G₀W₀@r²SCAN quasiparticle energies with their ground state, 3 runs (8 atoms, 4 k-points): from 40 s (448 bands, 105 eV screening cutoff) to 8.0 min (1,663 bands, 260 eV screening cutoff) on 4 vCPUs, summing to 10 min.", "r²SCAN single point with band energies (8 atoms, 60 k-points, bands at 10 k-points): 9 s on 4 vCPUs (AMD EPYC).", "r²SCAN+SOC single point with band energies (8 atoms, 60 k-points, with a search for the band edges over many further k-points): 12 s on 16 vCPUs (AMD EPYC).", "Together these used 51 vCPU-minutes."]}}